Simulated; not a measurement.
{"formula": "SiC", "space_group": "P6_3mc", "property": "vacancy", "of": {"defect": "Si vacancy", "site": ["Si", "2b", "1/3", "2/3", 0.75], "charge": 0}, "method": {"name": "r²SCAN supercell, relaxed in a fixed cell", "program": "dft", "known_error": "In 25 pure metals the vacancy's energy was 0.3 eV from the measured one on average and up to 1.1 eV off, and five vacancies other than O's in compounds with a gap were 0.2 to 1.1 eV too low; no alloy or metallic compound was checked, and of magnetic compounds only two oxides, whose O vacancies were 0.3 and 0.9 eV too high."}, "notes": ["It is in a supercell of 144 atoms that repeats every 9.2 Å.", "In the compound the chemical potential of Si is at most its element's, and wherever it is lower, the vacancy costs less by as much.", "Only the neutral defect was calculated, though in a crystal with a gap a charged one may cost less.", "An element's sites are numbered in the order in which the structure lists them.", "The remaining notes are on the crystal's structure and ground state.", "The gap in r²SCAN is typically 20 to 30% too narrow, by our tests."], "caution": "The crystal's structure or ground state is in some doubt; see the notes after the results.", "values": {"formation_energy_with_its_atom_put_in_its_element_eV": 7.55, "the_same_with_no_atom_moved_eV": 8.36, "element_as": "Si (space group Fd-3m)", "change_of_net_moment_muB": 0.0}, "structure": {"cell": {"a": 3.079, "c": 20.137}, "sites": [["Si", "2a", 0, 0, 0], ["Si", "2b", "1/3", "2/3", 0.1249], ["Si", "2b", "1/3", "2/3", 0.3751], ["Si", "2b", "1/3", "2/3", 0.75], ["C", "2a", 0, 0, 0.0938], ["C", "2b", "1/3", "2/3", 0.2186], ["C", "2b", "1/3", "2/3", 0.4688], ["C", "2b", "1/3", "2/3", 0.844]], "relaxed_in": "r²SCAN", "starting_structure": "a measured one from the Crystallography Open Database"}, "ground_state": {"method": "r²SCAN", "program": "dft", "energy_above_hull_meV_per_atom": 0, "magnetic_order": "none"}, "notes_on_the_results": {"notes": ["Of the sites that DFT relaxed, the cheapest is Si4.", "Relaxing moves the nearest atoms: 4 C by 0.19 Å outwards on average.", "Some of its spins oppose each other, with up to 0.4 μB on one atom. The crystal's gap in r²SCAN is 2.13 eV, and the vacancy leaves 2.0 empty states in it, about 1.3 eV above the valence band, and 1.0 empty states in it, about 1.8 eV above the valence band. Further empty levels lie down to about 0.2 eV under the conduction band.", "A learned potential (PET-OMat) gave DFT its first guesses, and found no other low minimum by pushing the atoms around this vacancy. Also relaxed: Si1, 0.01 eV higher (its largest move is C's 0.20 Å); Si2, 0.02 eV higher (its largest move is C's 0.20 Å); Si3, 0.04 eV higher (its largest move is C's 0.21 Å).", "The remaining notes are on the crystal's structure and ground state.", "One structure of this formula that might lie lower, SiC (a second form in space group R3m, with 98 atoms in its primitive cell), went uncalculated, so the energy above the hull may be too low."]}, "run_times": {"this_property": ["Choice of a supercell: 1 s on 16 vCPUs (Intel Xeon).", "The learned potential PET-OMat, relaxations of a supercell with a vacancy (143 atoms, 4 defect positions): 79 s on 16 vCPUs (Intel Xeon).", "r²SCAN relaxation in a fixed cell, 2 runs (4 k-points, 4 steps): 65 s (143 atoms) and 2.6 min (144 atoms) on 4 vCPUs (Intel Xeon).", "r²SCAN relaxation in a fixed cell, 8 runs (143 atoms, 4 k-points, spin-polarised): from 22 s to 55 s (both of those: 5 steps) on 16 vCPUs, summing to 5.1 min.", "r²SCAN relaxation in a fixed cell, 3 runs (143 atoms, 4 k-points): from 3 s (4 steps) to 3 s (5 steps) on one H100 GPU, summing to 9 s.", "r²SCAN single point, 22 runs: from 8 s (16 atoms, 36 k-points) to 4.0 min (143 atoms, 4 k-points, spin-polarised) on 4 vCPUs, summing to 40 min.", "r²SCAN single point, 6 runs (143 atoms, spin-polarised): from 14 s (4 k-points) to 2.4 min (18 k-points) on 16 vCPUs, summing to 9.0 min.", "Together these used 7.0 vCPU-hours and 9 s of an H100.", "Its runs, timed or not, include those on the perfect crystal, but not any shared ones behind its element's energy."]}}